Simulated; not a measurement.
{"material": "amorphous Hf₀.₅Ti₀.₅O₁.₇₁N₀.₁₉ on Ga₂AsSb", "family": "amorphous insulators on silicon, germanium and other cubic channels", "design": {"channel": "Ga2AsSb", "host": "Ti", "guest": "Hf", "share": 0.5, "nitrogen": 0.1}, "what": "one cell of amorphous Hf₀.₅Ti₀.₅O₁.₇₁N₀.₁₉", "formula": "Hf17Ti17N6O59", "method": "Quenched from the melt with the learned potential PET-MAD, which also gave the vibrations, and relaxed with its cell in r²SCAN (our DFT code). The gap with vibrations is from one snapshot, so its difference from the gap at rest is noisy. A gap is at Γ. It passes over one filled level for every 20 anions, and up to as many empty ones that are spread over fewer than ten atoms. The optical permittivity is from r²SCAN in VASP.", "check_against_measurements": {"summary": "This method failed its check, against internal photoemission from one group on 12 channels and photoemission from seven groups on silicon. Between channels, a change in the insulator's conduction edge over the channel's valence edge was 0.68 eV off (root mean square), where 0.5 was allowed and predicting no change gives 0.70. A change of insulator was 0.69 eV off for electrons, against 0.64, and 0.87 for holes, against 0.92. Without silica, both were about twice as far off as predicting no change. Against internal photoemission, the conduction edges of insulators other than silica lay 0.5 eV too low on silicon, on average, and 0.5 eV too high on germanium. Barriers for holes were 0.7 eV too high on average, and Al₂O₃'s and HfO₂'s on silicon 0.9 to 2.3 eV too high. Nine of the alloy channels weren't compared, SiGe among them. The channel's gap, which the barrier for electrons subtracts, is unchecked, as are the density, the permittivity and the bonds.", "properties": {}}, "caveats": ["By our own rule, a cell is partly crystallised if its cations' strongest Bragg peak is over half a perfect crystal's. Glassy ones have 0.15 to 0.4 of it, and some lie between.", "The hybrid's gaps of these glasses can miss those of real films by about 2 eV either way. Silica's is 9.9 eV against a measured 8.9 (Afanas'ev and Stesmans, 2000)."], "quench_ps": 13.8, "partly_crystallised": false, "density_g_cm3": 6.289, "optical_permittivity_zz": 4.719, "gap_ev": {"r2scan": 2.883, "hse06": 3.975, "dielectric_dependent_pbe0": 4.393, "dielectric_dependent_pbe0_with_vibrations": 4.759}, "cations": {"Hf": {"anions_around": 6.353, "median_bond_angstrom": 2.134}, "Ti": {"anions_around": 5.294, "median_bond_angstrom": 1.933}}, "largest_force_left_ev_angstrom": 0.038, "structure_from_learned_potential": {"lattice_angstrom": [[10.888, 0.0, 0.0], [0.0, 10.888, 0.0], [0.0, 0.0, 10.888]], "sites_fractional": [["O", 0.0932, 0.3322, 0.939], ["Hf", 0.1529, 0.9589, 0.0359], ["Hf", 0.3477, 0.3019, 0.6452], ["O", 0.6707, 0.9337, 0.3296], ["O", 0.575, 0.145, 0.3888], ["O", 0.8502, 0.0702, 0.2933], ["O", 0.3455, 0.2323, 0.82], ["Hf", 0.6581, 0.3215, 0.4431], ["O", 0.1418, 0.5194, 0.1205], ["O", 0.5348, 0.6868, 0.7653], ["Ti", 0.5274, 0.5038, 0.1661], ["O", 0.9608, 0.2872, 0.5047], ["O", 0.5427, 0.4116, 0.3217], ["O", 0.7101, 0.627, 0.9668], ["N", 0.1945, 0.7264, 0.2481], ["Ti", 0.0145, 0.1119, 0.2386], ["O", 0.6206, 0.3928, 0.0864], ["O", 0.1654, 0.5661, 0.8193], ["Ti", 0.1375, 0.2727, 0.4659], ["O", 0.3604, 0.5252, 0.2416], ["O", 0.3819, 0.5027, 0.6543], ["Hf", 0.0603, 0.8579, 0.5543], ["O", 0.195, 0.176, 0.6103], ["O", 0.8389, 0.3644, 0.9397], ["Ti", 0.7729, 0.3278, 0.1257], ["O", 0.4704, 0.8893, 0.4773], ["O", 0.5188, 0.3722, 0.5579], ["N", 0.443, 0.58, 0.0238], ["Ti", 0.8954, 0.1811, 0.6049], ["O", 0.0914, 0.081, 0.9022], ["Hf", 0.0583, 0.4213, 0.7797], ["Ti", 0.655, 0.8257, 0.7168], ["O", 0.7281, 0.8567, 0.862], ["O", 0.9297, 0.6367, 0.8846], ["O", 0.5663, 0.0792, 0.8873], ["O", 0.2174, 0.7775, 0.9793], ["O", 0.7296, 0.4785, 0.5117], ["Hf", 0.9426, 0.1999, 0.9397], ["O", 0.7166, 0.9278, 0.6028], ["O", 0.504, 0.9199, 0.7047], ["O", 0.5425, 0.047, 0.1489], ["Ti", 0.6731, 0.0982, 0.253], ["Hf", 0.0872, 0.7349, 0.8276], ["O", 0.6534, 0.4624, 0.7853], ["O", 0.5122, 0.6298, 0.4761], ["Ti", 0.4323, 0.9402, 0.0967], ["Hf", 0.875, 0.5982, 0.566], ["O", 0.1631, 0.1484, 0.1322], ["Ti", 0.2878, 0.841, 0.3164], ["Ti", 0.3506, 0.8748, 0.6259], ["O", 0.8415, 0.4699, 0.1864], ["Hf", 0.8423, 0.7715, 0.9905], ["O", 0.7279, 0.1851, 0.5683], ["O", 0.0023, 0.8514, 0.9571], ["Ti", 0.8075, 0.6055, 0.2709], ["Ti", 0.4149, 0.0836, 0.816], ["O", 0.1055, 0.1349, 0.3773], ["N", 0.9531, 0.2476, 0.1307], ["O", 0.3101, 0.3164, 0.4557], ["O", 0.9891, 0.0413, 0.5968], ["Ti", 0.1165, 0.0728, 0.7283], ["Hf", 0.1171, 0.5628, 0.3189], ["O", 0.9706, 0.8549, 0.4039], ["Ti", 0.7025, 0.0288, 0.9682], ["N", 0.2351, 0.5834, 0.4591], ["Hf", 0.3961, 0.4801, 0.4207], ["O", 0.7684, 0.914, 0.092], ["Ti", 0.224, 0.5736, 0.629], ["Hf", 0.1222, 0.3265, 0.1221], ["O", 0.0187, 0.9569, 0.1726], ["Hf", 0.5809, 0.039, 0.5448], ["Hf", 0.5781, 0.5442, 0.6391], ["Hf", 0.2746, 0.6406, 0.0949], ["N", 0.0307, 0.6873, 0.6309], ["O", 0.7295, 0.6798, 0.6475], ["O", 0.2308, 0.883, 0.4862], ["O", 0.7352, 0.2686, 0.2815], ["Hf", 0.577, 0.7679, 0.3665], ["O", 0.734, 0.1578, 0.0789], ["O", 0.517, 0.8296, 0.002], ["Ti", 0.7904, 0.5045, 0.8611], ["O", 0.2806, 0.7442, 0.6898], ["N", 0.1621, 0.4047, 0.6322], ["O", 0.6316, 0.627, 0.231], ["O", 0.8233, 0.0803, 0.8704], ["Hf", 0.8495, 0.883, 0.2768], ["O", 0.2783, 0.9511, 0.1886], ["O", 0.7624, 0.7299, 0.3915], ["O", 0.4409, 0.7993, 0.2402], ["O", 0.9449, 0.575, 0.3883], ["O", 0.3375, 0.0081, 0.9695], ["O", 0.4628, 0.1431, 0.6393], ["O", 0.0817, 0.9027, 0.7383], ["Ti", 0.5456, 0.6791, 0.9369], ["O", 0.2828, 0.9965, 0.7263], ["O", 0.1234, 0.3747, 0.3117], ["O", 0.8805, 0.7184, 0.1723], ["O", 0.9833, 0.2304, 0.7493], ["O", 0.8914, 0.4777, 0.7124]]}, "structure_after_r2scan": {"lattice_angstrom": [[10.907, -0.156, -0.016], [-0.156, 10.976, -0.032], [-0.016, -0.032, 10.757]], "sites_fractional": [["O", 0.0942, 0.3324, 0.9445], ["Hf", 0.1541, 0.9598, 0.0404], ["Hf", 0.3497, 0.2961, 0.6464], ["O", 0.6644, 0.9277, 0.319], ["O", 0.5737, 0.1365, 0.3828], ["O", 0.8457, 0.0706, 0.2902], ["O", 0.3586, 0.2371, 0.8254], ["Hf", 0.6549, 0.3168, 0.4405], ["O", 0.1513, 0.5282, 0.1323], ["O", 0.5346, 0.6815, 0.7612], ["Ti", 0.5275, 0.4959, 0.1621], ["O", 0.953, 0.2861, 0.5157], ["O", 0.5385, 0.401, 0.3178], ["O", 0.7096, 0.6284, 0.9657], ["N", 0.1978, 0.7331, 0.2674], ["Ti", 0.018, 0.1189, 0.2416], ["O", 0.6243, 0.3896, 0.081], ["O", 0.1576, 0.5666, 0.816], ["Ti", 0.1311, 0.2818, 0.4716], ["O", 0.3665, 0.528, 0.2452], ["O", 0.3875, 0.4956, 0.6591], ["Hf", 0.051, 0.8687, 0.5538], ["O", 0.1938, 0.1731, 0.621], ["O", 0.8467, 0.3677, 0.938], ["Ti", 0.7759, 0.3311, 0.1227], ["O", 0.458, 0.8817, 0.4616], ["O", 0.5179, 0.3678, 0.5562], ["N", 0.4443, 0.5777, 0.024], ["Ti", 0.8853, 0.1785, 0.6139], ["O", 0.089, 0.0844, 0.9128], ["Hf", 0.054, 0.416, 0.7843], ["Ti", 0.6529, 0.8203, 0.7088], ["O", 0.7287, 0.8545, 0.8542], ["O", 0.927, 0.6396, 0.8811], ["O", 0.5719, 0.0751, 0.8751], ["O", 0.2246, 0.783, 0.9918], ["O", 0.7283, 0.4742, 0.5081], ["Hf", 0.9361, 0.1971, 0.947], ["O", 0.7107, 0.9226, 0.5904], ["O", 0.5029, 0.9106, 0.6932], ["O", 0.5558, 0.0459, 0.1317], ["Ti", 0.6757, 0.0952, 0.2488], ["Hf", 0.0891, 0.7368, 0.8225], ["O", 0.6565, 0.4593, 0.7844], ["O", 0.5151, 0.6246, 0.474], ["Ti", 0.4344, 0.9394, 0.0904], ["Hf", 0.8749, 0.5985, 0.5672], ["O", 0.1676, 0.1593, 0.1476], ["Ti", 0.2959, 0.8519, 0.3258], ["Ti", 0.3423, 0.8737, 0.6321], ["O", 0.8443, 0.4745, 0.1815], ["Hf", 0.8434, 0.7736, 0.9847], ["O", 0.7188, 0.1808, 0.5686], ["O", 0.0089, 0.8487, 0.9571], ["Ti", 0.8071, 0.6081, 0.2681], ["Ti", 0.4161, 0.0877, 0.8172], ["O", 0.0967, 0.1394, 0.3907], ["N", 0.9577, 0.2537, 0.1393], ["O", 0.3062, 0.3126, 0.4577], ["O", 0.9787, 0.0428, 0.6046], ["Ti", 0.1104, 0.0772, 0.7354], ["Hf", 0.1169, 0.5685, 0.3262], ["O", 0.9679, 0.8639, 0.3982], ["Ti", 0.7071, 0.0271, 0.9571], ["N", 0.2376, 0.574, 0.4686], ["Hf", 0.3969, 0.4751, 0.4209], ["O", 0.7734, 0.9174, 0.0837], ["Ti", 0.2359, 0.5648, 0.6395], ["Hf", 0.1258, 0.3336, 0.1269], ["O", 0.018, 0.9651, 0.1708], ["Hf", 0.5761, 0.0338, 0.5406], ["Hf", 0.5822, 0.5386, 0.6376], ["Hf", 0.2878, 0.6541, 0.1108], ["N", 0.0203, 0.701, 0.6314], ["O", 0.729, 0.6772, 0.6441], ["O", 0.2258, 0.8871, 0.4937], ["O", 0.7312, 0.2664, 0.2757], ["Hf", 0.5726, 0.7616, 0.3576], ["O", 0.7555, 0.1618, 0.0589], ["O", 0.5156, 0.829, 0.9937], ["Ti", 0.7935, 0.5058, 0.8623], ["O", 0.2727, 0.7421, 0.7002], ["N", 0.1639, 0.3975, 0.6395], ["O", 0.6299, 0.6215, 0.2264], ["O", 0.8274, 0.0751, 0.8547], ["Hf", 0.8451, 0.8849, 0.272], ["O", 0.2859, 0.9573, 0.1928], ["O", 0.7583, 0.7313, 0.3853], ["O", 0.4345, 0.7894, 0.226], ["O", 0.9421, 0.5806, 0.3877], ["O", 0.3399, 0.0139, 0.9719], ["O", 0.4585, 0.1371, 0.6355], ["O", 0.085, 0.9081, 0.7407], ["Ti", 0.5464, 0.6771, 0.9346], ["O", 0.286, 0.9956, 0.7338], ["O", 0.1176, 0.3798, 0.3223], ["O", 0.878, 0.7224, 0.1679], ["O", 0.982, 0.2291, 0.7563], ["O", 0.8932, 0.4779, 0.7108]]}, "run_times": ["r²SCAN and HSE06 on the channel's crystal in our DFT code (8 atoms): 91 s on 16 vCPUs (AMD EPYC).", "melt, quench and vibrations of the glass with PET-MAD, 6 runs (99 atoms): 1,106 to 1,254 s each on 4 vCPUs (Intel Xeon).", "r²SCAN relaxation of the glass in our DFT code, 6 runs (99 atoms): 275 to 883 s each on 16 vCPUs (AMD EPYC, Intel Xeon).", "levels of the glass in our DFT code, once with HSE06 and twice with dielectric-dependent PBE0, 6 runs (99 atoms): 352 to 771 s each on 16 vCPUs (AMD EPYC).", "melt and quench of the insulator on the channel with PET-MAD, 10 runs (239 atoms): 547 to 1,084 s each on 16 vCPUs (AMD EPYC, Intel Xeon).", "r²SCAN relaxation of the stack in our DFT code, 10 runs (239 atoms): 339 to 561 s each on 16 vCPUs (AMD EPYC, Intel Xeon)."]}